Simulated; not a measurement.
{"formula": "Sn", "space_group": "Fd-3m", "property": "the band gap in the modified Becke–Johnson potential, a semilocal stand-in for a hybrid", "method": {"name": "the mBJ potential, starting from the crystal as relaxed in r²SCAN", "program": "VASP 6.6.1", "run_in": "mBJ", "in_general": "Tran and Blaha's potential (2009) is made for gaps. It is self-consistent on the ground state's structure and magnetic order, without spin–orbit coupling. In our tests against measured gaps, it erred by 0.2 eV without bias for 29 common s–p semiconductors, where r²SCAN was 0.55 too low. mBJ averaged 0.7 too low for wide-gap insulators, 0.4 for empty d shells and 1.3 for copper(I). Open d shells can be far off. VASP gives the potential and its levels, and our own scripts find the band edges.", "caveats": ["The authors of mBJ fitted its two parameters to the measured band gaps of 23 solids, and this crystal may have been among them."]}, "structure": {"origin_choice": 2, "cell": {"a": 6.566}, "sites": [["Sn", "8a", 0.125, 0.125, 0.125]], "relaxed_in": "r²SCAN", "starting_structure": "a measured one from the Crystallography Open Database"}, "values": {"band_gap_in_mBJ_in_eV": 0, "excess_of_the_least_direct_gap_over_the_band_gap_in_mBJ_in_eV": null}, "notes_on_the_results": {"notes": ["Band gap in mBJ, by VASP, on the structure that r²SCAN gave: none, or under 0.05 eV, as the valence and conduction bands touch or nearly do. Both edges are at Γ. The bands cross or nearly do, for instance at Γ.", "The potential's strength c, which follows from the cell's mean of |∇ρ|/ρ, is 1.19. Becke and Johnson's own potential has c = 1.", "Band gap in r²SCAN itself, by our DFT code in the ground state: none, or under 0.05 eV, as the valence and conduction bands touch or nearly do. Both edges are at Γ. The bands cross or nearly do, for instance at Γ."]}, "run_times": {"this_calculation": ["VASP, mBJ ground state and band-edge search (2 atoms, 7×7×7 k-mesh): 67 s on 16 vCPUs (AMD EPYC)."]}}